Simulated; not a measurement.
{"formula": "CaGeO3", "space_group": "P-1", "property": "point defect", "of": {"defect": "interstitial H"}, "method": {"name": "DD-RSH-CAM supercell at one k-point, with the atoms held where r²SCAN left them after a search in PBEsol, and corrected for its size", "program": "VASP 6.6.1, with our DFT code for the band gap and the permittivities, and pydefect 0.10.1 for the correction", "known_error": "Hydrogen's levels were 0.13 eV from measured ones on average in eight semiconductors, though in wide gaps it came out deep where a shallow state is also seen."}, "notes": ["Charges from +1 to −1 were calculated, in a supercell of 90 atoms whose images lie 10.7 Å apart. There, at one mean-value k-point, away from Γ, VASP relaxed eleven defect structures with PBEsol, and then, with r²SCAN, the best at each charge that the defect held. A relaxation stops, often at its first step in the second functional, once it is predicted to gain under 4 meV more in the first or 8 meV in the second, and that gain is counted. One that runs out of steps may have up to 50 meV left. The size correction (after Kumagai and Oba) uses a static permittivity of 8.3 to 14.5 by axis.", "Only its likeliest places were calculated, so a lower one may have been missed. Only the nearest neighbours are listed, so longer bonds may be left out.", "In our tests on nine oxides of Zn, Cd or main-group metals, DD-RSH-CAM's gap was always wider than the measured one, by 0.7 eV on average. So this gap may be too wide, and levels may lie nearer one edge or both than is given.", "The remaining notes are on the crystal's structure and ground state.", "A crystal with this formula and space group has been made, but this one began from another, predicted structure, and needn't have the same arrangement of atoms.", "The gap in r²SCAN is typically 20 to 30% too narrow, by our tests."], "caution": "Some of these results are doubtful; see the notes after them.", "structure": {"cell": {"a": 6.835, "b": 6.846, "c": 9.399, "alpha": 84.84, "beta": 70.65, "gamma": 77.32}, "sites": [["Ca", "2i", 0.0652, 0.4325, 0.1678], ["Ca", "2i", 0.2436, 0.2746, 0.4924], ["Ca", "2i", 0.2821, 0.8932, 0.8681], ["Ge", "2i", 0.1505, 0.9091, 0.2162], ["Ge", "2i", 0.2781, 0.7748, 0.4965], ["Ge", "2i", 0.4786, 0.4427, 0.8093], ["O", "2i", 0.0288, 0.2451, 0.7408], ["O", "2i", 0.0905, 0.1015, 0.0964], ["O", "2i", 0.0947, 0.6247, 0.5651], ["O", "2i", 0.1984, 0.9793, 0.3776], ["O", "2i", 0.2246, 0.5455, 0.9171], ["O", "2i", 0.3617, 0.8837, 0.6165], ["O", "2i", 0.3737, 0.3717, 0.2286], ["O", "2i", 0.4096, 0.7788, 0.104], ["O", "2i", 0.4803, 0.358, 0.634]], "relaxed_in": "r²SCAN", "starting_structure": "a calculated one from the Alexandria database"}, "values": {"host_band_gap_eV": 7.27, "stable_charges": [1, -1], "transition_levels": [{"charges": "+1/-1", "above_valence_band_eV": 5.7, "below_conduction_band_eV": 1.57}]}, "ground_state": {"method": "r²SCAN", "program": "our DFT code", "energy_above_hull_meV_per_atom": 21, "magnetic_order": "none"}, "notes_on_the_results": {"notes": ["VASP then ran DD-RSH-CAM on three of the defect's structures and on the perfect cell, with the atoms held. Those are the states that were stable in r²SCAN or might become so, and the hybrid hasn't tested any other charge. The valence-band top is the perfect cell's highest level, moved by r²SCAN's step from its k-point to the true top, and the gap of 7.3 eV is DD-RSH-CAM's by our DFT code. DD-RSH-CAM's share of exact exchange falls from 100% at short range to 32% at long range, which is the inverse of the crystal's electronic permittivity, and is half way between at 0.3 Å.", "As the Fermi level rises through the gap, the defect's charge goes from +1 to −1. (+1/−1) lies 5.70 eV above the valence-band top and 1.57 eV below the conduction-band bottom. It takes more than one electron at once (negative U), and there the charge 0 lies 0.94 eV higher.", "Counting from the valence-band top, the study from r²SCAN's energies, in HSE06's gap of 5.2 eV, has (+1/−1) at 4.09 eV. That puts (+1/−1) 1.13 eV below HSE06's conduction-band bottom.", "At a charge of +1, it has 1 O at 1.09 Å. At a charge of −1, it has 1 Ge at 1.60 Å and 1 Ca at 2.31 Å.", "At a charge of −1, DD-RSH-CAM leaves a force of 0.8 eV/Å, net of any in the perfect cell, on an atom, so that state might gain up to some tenths of an eV by relaxing.", "The remaining notes are on the crystal's structure and ground state.", "The crystal lies 21 meV per atom above another structure of this formula, one from the Materials Project in space group I4_1/a."]}, "run_times": {"this_property": ["Our DFT code, r²SCAN DFPT permittivity and Born charges with their ground state (30 atoms, 24 k-points, further k-points of its own for the field's response): 69 s on 16 vCPUs (Intel Xeon).", "Our DFT code, RPA@r²SCAN dielectric matrix at one q-point with its ground state (30 atoms, 2 k-points, 1,689 empty bands, 150 eV screening cutoff): 90 s on 16 vCPUs (Intel Xeon).", "Our DFT code, DD-RSH-CAM single point (30 atoms, 18 k-points): 3.4 min on 16 vCPUs (Intel Xeon).", "Our DFT code, DD-RSH-CAM's screened stand-in single point with band energies (30 atoms, 18 k-points, bands at 3 k-points): 5.6 min on 16 vCPUs (AMD EPYC).", "Our DFT code, r²SCAN single point (30 atoms, 24 k-points): 34 s on 4 vCPUs (Intel Xeon).", "Our DFT code, HSE06 single point with band energies (30 atoms, 18 k-points, bands at 3 k-points): 4.2 min on 16 vCPUs (Intel Xeon).", "Our DFT code, r²SCAN single point with band energies (30 atoms, 60 k-points, bands at 4 k-points): 9 s on 16 vCPUs (AMD EPYC).", "Our DFT code, r²SCAN DFPT Γ-point phonons, permittivity and Born charges with their ground state (30 atoms, 24 k-points, further k-points of its own for the field's response): 79 s on 16 vCPUs (AMD EPYC).", "pydefect, finite-size charge corrections, 17 runs: 2 to 6 s each on 4 vCPUs, summing to 47 s.", "Its runs, timed or not, include those on the perfect crystal, and the semilocal search for the defect's structures."]}}